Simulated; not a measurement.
{"series": "Ions by the loss of F from AsF₃₋ₙBrₙ, in the gas", "what_changes": "the number of F ligands that Br replaces, n", "about": "These values are gathered from the members' own records, and the series may have further members that aren't given here. A pair of members is compared in the methods that have both. The methods disagree on it if two put it in opposite orders, each by more than any stated margin, and it's otherwise too close to tell if one is within that margin. Signs are counted likewise. A percentage is null where the mean size is within the margin. Agreement between methods doesn't show that they're right.", "quantities": [{"quantity": "the threshold at 0 K of dissociative attachment, with the electron on what is lost, in eV", "methods_and_checks": ["A threshold is the least energy that an electron has to bring for the parts at rest, with no barrier or resonance calculated, and a negative one means that the step gives out energy. Single points in PySCF, in a triple-zeta basis with diffuse functions (quadruple zeta for CCSD(T)), on ωB97X-D3(BJ) structures, with a shared spin–orbit shift and, unless the value is vertical, zero-point energy. A member may never have been made. Each ion has the lowest form that any start reached. Other isomers weren't searched for, and may lie lower. Thresholds of attachment aren't checked against measurements."], "members": [{"member": "e⁻ + AsF3 → AsF2 + F⁻", "ωB97M-V": 1.62, "PBE0-D3(BJ)": 1.61, "r²SCAN-D4": 1.67, "B2GP-PLYP-D3(BJ)": 1.57, "CCSD(T)": 1.69}, {"member": "e⁻ + AsF2Br → AsFBr + F⁻", "ωB97M-V": 1.35, "PBE0-D3(BJ)": 1.33, "r²SCAN-D4": 1.39, "B2GP-PLYP-D3(BJ)": 1.29, "CCSD(T)": 1.39}, {"member": "e⁻ + AsFBr2 → AsBr2 + F⁻", "ωB97M-V": 1.08, "PBE0-D3(BJ)": 1.07, "r²SCAN-D4": 1.12, "B2GP-PLYP-D3(BJ)": 1.02, "CCSD(T)": 1.1}], "agreement": {"margin": 0.05, "all methods": {"on_each_member's_sign": {"agree": 3, "disagree": 0}, "on_each_pair's_order": {"agree": 3, "disagree": 0}}, "PBE0-D3(BJ) against ωB97M-V": {"on_each_member's_sign": {"agree": 3, "disagree": 0}, "on_each_pair's_order": {"agree": 3, "disagree": 0}, "mean_difference": -0.0133, "mean_absolute_difference_as_percent_of_the_mean_size": 1.0, "mean_absolute_difference_in_changes_between_members_as_percent_of_their_mean_size": 1.9}, "r²SCAN-D4 against ωB97M-V": {"on_each_member's_sign": {"agree": 3, "disagree": 0}, "on_each_pair's_order": {"agree": 3, "disagree": 0}, "mean_difference": 0.0433, "mean_absolute_difference_as_percent_of_the_mean_size": 3.2, "mean_absolute_difference_in_changes_between_members_as_percent_of_their_mean_size": 1.9}, "B2GP-PLYP-D3(BJ) against ωB97M-V": {"on_each_member's_sign": {"agree": 3, "disagree": 0}, "on_each_pair's_order": {"agree": 3, "disagree": 0}, "mean_difference": -0.0567, "mean_absolute_difference_as_percent_of_the_mean_size": 4.2, "mean_absolute_difference_in_changes_between_members_as_percent_of_their_mean_size": 1.9}, "CCSD(T) against ωB97M-V": {"on_each_member's_sign": {"agree": 3, "disagree": 0}, "on_each_pair's_order": {"agree": 3, "disagree": 0}, "mean_difference": 0.0433, "mean_absolute_difference_as_percent_of_the_mean_size": 3.2, "mean_absolute_difference_in_changes_between_members_as_percent_of_their_mean_size": 9.3}}}, {"quantity": "the threshold at 0 K of dissociative ionisation, in eV", "methods_and_checks": ["A threshold is the least energy that an electron has to bring for the parts at rest, with no barrier or resonance calculated, and a negative one means that the step gives out energy. Single points in PySCF, in a triple-zeta basis with diffuse functions (quadruple zeta for CCSD(T)), on ωB97X-D3(BJ) structures, with a shared spin–orbit shift and, unless the value is vertical, zero-point energy. A member may never have been made. Each ion has the lowest form that any start reached. Other isomers weren't searched for, and may lie lower. The check that follows covers only the members that are marked as within it. On 16 measured thresholds of dissociative ionisation (of halomethanes, three hydrides and three carbonyls), ωB97M-V is off by a mean of 0.25 eV (2.1%), which passes the limit of 3% that was set beforehand, as do its trends."], "members": [{"member": "e⁻ + AsF3 → AsF2⁺ + F + 2 e⁻", "ωB97M-V": 13.98, "PBE0-D3(BJ)": 13.98, "r²SCAN-D4": 14.11, "B2GP-PLYP-D3(BJ)": 13.98, "CCSD(T)": 14.06}, {"member": "e⁻ + AsF2Br → AsFBr⁺ + F + 2 e⁻", "ωB97M-V": 13.34, "PBE0-D3(BJ)": 13.27, "r²SCAN-D4": 13.39, "B2GP-PLYP-D3(BJ)": 13.28, "CCSD(T)": 13.37}, {"member": "e⁻ + AsFBr2 → AsBr2⁺ + F + 2 e⁻", "ωB97M-V": 12.83, "PBE0-D3(BJ)": 12.7, "r²SCAN-D4": 12.81, "B2GP-PLYP-D3(BJ)": 12.72, "CCSD(T)": 12.82}], "agreement": {"margin": 0.05, "all methods": {"on_each_member's_sign": {"agree": 3, "disagree": 0}, "on_each_pair's_order": {"agree": 3, "disagree": 0}}, "PBE0-D3(BJ) against ωB97M-V": {"on_each_member's_sign": {"agree": 3, "disagree": 0}, "on_each_pair's_order": {"agree": 3, "disagree": 0}, "mean_difference": -0.0667, "mean_absolute_difference_as_percent_of_the_mean_size": 0.5, "mean_absolute_difference_in_changes_between_members_as_percent_of_their_mean_size": 11.3}, "r²SCAN-D4 against ωB97M-V": {"on_each_member's_sign": {"agree": 3, "disagree": 0}, "on_each_pair's_order": {"agree": 3, "disagree": 0}, "mean_difference": 0.0533, "mean_absolute_difference_as_percent_of_the_mean_size": 0.5, "mean_absolute_difference_in_changes_between_members_as_percent_of_their_mean_size": 13.0}, "B2GP-PLYP-D3(BJ) against ωB97M-V": {"on_each_member's_sign": {"agree": 3, "disagree": 0}, "on_each_pair's_order": {"agree": 3, "disagree": 0}, "mean_difference": -0.0567, "mean_absolute_difference_as_percent_of_the_mean_size": 0.4, "mean_absolute_difference_in_changes_between_members_as_percent_of_their_mean_size": 9.6}, "CCSD(T) against ωB97M-V": {"on_each_member's_sign": {"agree": 3, "disagree": 0}, "on_each_pair's_order": {"agree": 3, "disagree": 0}, "mean_difference": 0.0333, "mean_absolute_difference_as_percent_of_the_mean_size": 0.3, "mean_absolute_difference_in_changes_between_members_as_percent_of_their_mean_size": 7.8}}}, {"quantity": "the threshold at 0 K of dissociative attachment, with the electron on what remains, in eV", "methods_and_checks": ["A threshold is the least energy that an electron has to bring for the parts at rest, with no barrier or resonance calculated, and a negative one means that the step gives out energy. Single points in PySCF, in a triple-zeta basis with diffuse functions (quadruple zeta for CCSD(T)), on ωB97X-D3(BJ) structures, with a shared spin–orbit shift and, unless the value is vertical, zero-point energy. A member may never have been made. Each ion has the lowest form that any start reached. Other isomers weren't searched for, and may lie lower. Thresholds of attachment aren't checked against measurements."], "members": [{"member": "e⁻ + AsF3 → AsF2⁻ + F", "ωB97M-V": 3.8, "PBE0-D3(BJ)": 3.76, "r²SCAN-D4": 3.94, "B2GP-PLYP-D3(BJ)": 3.85, "CCSD(T)": 3.89}, {"member": "e⁻ + AsF2Br → AsFBr⁻ + F", "note": "The methods disagree on the spin of AsFBr⁻: the triplet is lower in r²SCAN-D4, by up to 0.04 eV. The relaxed AsFBr⁻ is taken as the singlet in every method.", "ωB97M-V": 3.11, "PBE0-D3(BJ)": 3.09, "r²SCAN-D4": 3.27, "B2GP-PLYP-D3(BJ)": 3.15, "CCSD(T)": 3.14}, {"member": "e⁻ + AsFBr2 → AsBr2⁻ + F", "note": "The methods disagree on the spin of AsBr2⁻: the triplet is lower in PBE0-D3(BJ) and r²SCAN-D4, by up to 0.12 eV. The relaxed AsBr2⁻ is taken as the singlet in every method.", "ωB97M-V": 2.51, "PBE0-D3(BJ)": 2.5, "r²SCAN-D4": 2.67, "B2GP-PLYP-D3(BJ)": 2.53, "CCSD(T)": 2.5}], "agreement": {"margin": 0.05, "all methods": {"on_each_member's_sign": {"agree": 3, "disagree": 0}, "on_each_pair's_order": {"agree": 3, "disagree": 0}}, "PBE0-D3(BJ) against ωB97M-V": {"on_each_member's_sign": {"agree": 3, "disagree": 0}, "on_each_pair's_order": {"agree": 3, "disagree": 0}, "mean_difference": -0.0233, "mean_absolute_difference_as_percent_of_the_mean_size": 0.7, "mean_absolute_difference_in_changes_between_members_as_percent_of_their_mean_size": 2.3}, "r²SCAN-D4 against ωB97M-V": {"on_each_member's_sign": {"agree": 3, "disagree": 0}, "on_each_pair's_order": {"agree": 3, "disagree": 0}, "mean_difference": 0.153, "mean_absolute_difference_as_percent_of_the_mean_size": 4.9, "mean_absolute_difference_in_changes_between_members_as_percent_of_their_mean_size": 1.6}, "B2GP-PLYP-D3(BJ) against ωB97M-V": {"on_each_member's_sign": {"agree": 3, "disagree": 0}, "on_each_pair's_order": {"agree": 3, "disagree": 0}, "mean_difference": 0.0367, "mean_absolute_difference_as_percent_of_the_mean_size": 1.2, "mean_absolute_difference_in_changes_between_members_as_percent_of_their_mean_size": 2.3}, "CCSD(T) against ωB97M-V": {"on_each_member's_sign": {"agree": 3, "disagree": 0}, "on_each_pair's_order": {"agree": 3, "disagree": 0}, "mean_difference": 0.0367, "mean_absolute_difference_as_percent_of_the_mean_size": 1.4, "mean_absolute_difference_in_changes_between_members_as_percent_of_their_mean_size": 7.8}}}]}